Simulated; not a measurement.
{"formula": "Ag3Br3Cl2", "space_group": "Cm", "property": "electric field gradients and quadrupole couplings", "method": {"name": "r²SCAN+rVV10", "program": "dft", "known_error": "In our tests on 74 crystals, 83 quadrupole couplings of various elements lay typically 10% from the measured ones, and within 25% four times in five, though small ones can be far off."}, "notes": ["The gradients are for atoms at rest. Vzz is the tensor's principal value of largest size. A coupling is the size of eQVzz/h, for the isotope's tabulated quadrupole moment Q (Stone, IAEA, INDC(NDS)-0833, 2021). A site's number counts its element's sites in the structure's order."], "caution": "Some of these results are doubtful; see the notes after them.", "structure": {"cell": {"a": 11.588, "b": 5.986, "c": 12.281, "beta": 90.65}, "sites": [["Ag", "2a", 0, 0, 0], ["Ag", "2a", 0.0034, 0, 0.3955], ["Ag", "2a", 0.0613, 0, 0.6962], ["Ag", "2a", 0.6006, 0, 0.198], ["Ag", "2a", 0.6634, 0, 0.8922], ["Ag", "2a", 0.6733, 0, 0.5017], ["Br", "2a", 0.0865, 0, 0.1981], ["Br", "2a", 0.1915, 0, 0.514], ["Br", "2a", 0.5768, 0, 0.6959], ["Br", "2a", 0.7847, 0, 0.0704], ["Br", "2a", 0.7912, 0, 0.3201], ["Br", "2a", 0.8753, 0, 0.8215], ["Cl", "2a", 0.1725, 0, 0.8809], ["Cl", "2a", 0.4903, 0, 0.0123], ["Cl", "2a", 0.4944, 0, 0.3799], ["Cl", "2a", 0.8884, 0, 0.5656]], "relaxed_in": "r²SCAN+rVV10", "starting_structure": "a calculated one from the Alexandria database"}, "values": {"sites": {"Ag1": {"Vzz_1e21_V_per_m2": -2.98, "asymmetry": 0.89}, "Ag2": {"Vzz_1e21_V_per_m2": -3.85, "asymmetry": 0.35}, "Ag3": {"Vzz_1e21_V_per_m2": 3.85, "asymmetry": 0.39}, "Ag4": {"Vzz_1e21_V_per_m2": 4.12, "asymmetry": 0.42}, "Ag5": {"Vzz_1e21_V_per_m2": -3.56, "asymmetry": 0.67}, "Ag6": {"Vzz_1e21_V_per_m2": -3.28, "asymmetry": 0.82}, "Br1": {"Vzz_1e21_V_per_m2": 39.1, "asymmetry": 0.37, "isotope": "79Br", "quadrupole_coupling_size_MHz": 292, "highest_NQR_line_MHz": 149}, "Br2": {"Vzz_1e21_V_per_m2": 14.2, "asymmetry": 0.74, "isotope": "79Br", "quadrupole_coupling_size_MHz": 106, "highest_NQR_line_MHz": 57.8}, "Br3": {"Vzz_1e21_V_per_m2": 33.9, "asymmetry": 0.36, "isotope": "79Br", "quadrupole_coupling_size_MHz": 253, "highest_NQR_line_MHz": 129}, "Br4": {"Vzz_1e21_V_per_m2": -44.4, "asymmetry": 0.34, "isotope": "79Br", "quadrupole_coupling_size_MHz": 331, "highest_NQR_line_MHz": 169}, "Br5": {"Vzz_1e21_V_per_m2": -42.7, "asymmetry": 0.63, "isotope": "79Br", "quadrupole_coupling_size_MHz": 318, "highest_NQR_line_MHz": 169}, "Br6": {"Vzz_1e21_V_per_m2": -42.2, "asymmetry": 0.66, "isotope": "79Br", "quadrupole_coupling_size_MHz": 315, "highest_NQR_line_MHz": 168}, "Cl1": {"Vzz_1e21_V_per_m2": 7.26, "asymmetry": 0.77, "Vzz_axis": "at 24° to its shortest bond (to Ag)", "isotope": "35Cl", "quadrupole_coupling_size_MHz": 14.3, "highest_NQR_line_MHz": 7.85}, "Cl2": {"Vzz_1e21_V_per_m2": 7.9, "asymmetry": 0.56, "Vzz_axis": "at 24° to its shortest bond (to Ag)", "isotope": "35Cl", "quadrupole_coupling_size_MHz": 15.6, "highest_NQR_line_MHz": 8.2}, "Cl3": {"Vzz_1e21_V_per_m2": 6.25, "asymmetry": 0.93, "Vzz_axis": "at 33° to its shortest bond (to Ag)", "isotope": "35Cl", "quadrupole_coupling_size_MHz": 12.4, "highest_NQR_line_MHz": 7.01}, "Cl4": {"Vzz_1e21_V_per_m2": -17.3, "asymmetry": 0.38, "Vzz_axis": "along b", "isotope": "35Cl", "quadrupole_coupling_size_MHz": 34.2, "highest_NQR_line_MHz": 17.5}}}, "ground_state": {"method": "r²SCAN+rVV10", "program": "dft", "energy_above_hull_meV_per_atom": 38, "magnetic_order": "none"}, "notes_on_the_results": {"notes": ["By Löwdin's projections, Cl1's p orbital along the axis of Vzz holds 1.78 electrons, and the two across it 1.88 each on average; Cl2's p orbital along the axis of Vzz holds 1.77 electrons, and the two across it 1.89 each on average; Cl4's p orbital along the axis of Vzz holds 1.99 electrons, and the two across it 1.73 each on average. These counts move charge from anions to cations, so they compare only between sites with like neighbours, and to about 0.03 electron. In our tests such counts followed large changes of a gradient, but not always those of about 10%.", "At Ag1, Ag2, Ag3, Ag4, Ag5, Ag6, Br1, Br2, Br3, Br4, Br5 and Br6, a coarser mesh of k-points may change the gradient by up to a quarter, or by 0.04 × 10²¹ V/m² where it is small.", "Where the asymmetry is near 1, Vzz's sign and axis say little.", "The remaining notes are on the crystal's structure and ground state.", "The crystal's relaxation moved far from the starting structure.", "The ground state's bands, in r²SCAN+rVV10, touch or overlap only slightly, and that functional can close a real gap."]}, "run_times": {"this_property": ["r²SCAN+rVV10 single point with electric field gradients, 2 runs (16 atoms): 43 s (243 k-points) and 98 s (540 k-points) on 16 vCPUs (Intel Xeon).", "r²SCAN+rVV10 single point (16 atoms, 243 k-points): 65 s on 16 vCPUs (Intel Xeon).", "Together these used 55 vCPU-minutes."]}}